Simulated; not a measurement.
{"formula": "NiSn2", "space_group": "P-1", "property": "relaxed structure and formation energy", "method": {"name": "r²SCAN", "program": "dft", "known_error": "On alloys and other crystals with few anions or none in our tests, it missed measured formation enthalpies by 0.05 eV per atom and volumes by 1.5% on average. Its competing phases and elements may have used any of our builds. Put on one zero, their energies agreed within 0.13 meV per atom in nine of ten, but about one magnetic run in fifty ended in another state."}, "notes": ["A learned potential took the relaxation's first steps, and DFT finished it. No distortion of lower symmetry was looked for, except any that an order of spins or orbitals brings, so the crystal may be unstable against one.", "The values with spin–orbit coupling rest on a further run, with no atom moved. All the others leave it out.", "The hull is built from a list of measured and predicted phases of these elements, in the same method. Most of those were relaxed by a learned potential and then loosely by DFT, which in a few left the potential's cell as it was.", "In our tests the cohesive energies of 22 transition metals missed by 0.4 eV per atom on average, and a compound carries its elements' errors in proportion.", "The states at the Fermi level are averaged over about 0.1 eV.", "A label such as Sn1 counts that element's sites, in the structure's order.", "The crystal's structure is within 0.1 Å of space group C2/m.", "The formation energy is relative to ferromagnetic fcc Ni and grey Sn.", "r²SCAN puts grey tin, the reference for Sn, about 0.1 eV per atom too far below white tin, the metal (against the real difference in Mehl et al., arXiv:2010.07168). So a metal's formation energy can be about 0.1 eV too high for each Sn atom, as our fit to measured intermetallics also finds, with a wide scatter. That changes its energy above the hull only where elemental Sn is a competing phase."], "structure": {"cell": {"a": 4.08, "b": 5.018, "c": 6.477, "alpha": 76.27, "beta": 71.83, "gamma": 89.89}, "sites": [["Ni", "2i", 0.2163, 0.3377, 0.0693], ["Sn", "2i", 0.1662, 0.8122, 0.1691], ["Sn", "2i", 0.4202, 0.6969, 0.6541]], "relaxed_in": "r²SCAN", "before_relaxation": {"source": "a calculated one from the Alexandria database", "space_group": "P-1", "cell": {"a": 4.069, "b": 5.144, "c": 6.451, "alpha": 75.74, "beta": 72.29, "gamma": 89.25}, "sites": [["Ni", "2i", 0.2233, 0.3388, 0.0605], ["Sn", "2i", 0.162, 0.8132, 0.18], ["Sn", "2i", 0.4136, 0.7032, 0.6522]]}}, "values": {"formation_energy_eV_per_atom": -0.051, "energy_above_hull_meV_per_atom": 89, "cohesive_energy_eV_per_atom": 3.78, "band_gap_eV": 0.0, "states_at_fermi_level_per_eV_per_atom": 0.48, "unenhanced_sommerfeld_coefficient_mJ_per_K2_per_mol_of_atoms": 1.13, "density_g_per_cm3": 8.06, "volume_Å3_per_atom": 20.34, "magnetic_order": "none", "formation_energy_with_spin_orbit_eV_per_atom": -0.047, "band_gap_with_spin_orbit_eV": 0.0, "states_at_fermi_level_with_spin_orbit_per_eV_per_atom": 0.48, "dimensions_of_bonding": 3, "is_polar": false, "nearest_neighbours_Å": {"Ni–Sn": 2.55}, "neighbours": {"Ni": "7 Sn at 2.55 to 2.73 Å and 2 Ni at 2.62 Å", "Sn1": "4 Ni at 2.55 to 2.73 Å and 4 Sn (1 at 3.17, 1 at 3.18 and 2 at 3.24 Å)", "Sn2": "3 Ni (1 at 2.63, 1 at 2.64 and 1 at 2.73 Å) and 4 Sn (1 at 3.06, 1 at 3.16 and 2 at 3.24 Å)"}, "lowest_mixture_of_other_formulas": [{"formula": "NiSn", "space_group": "P6_3/mmc", "share_of_atoms": 0.667, "formation_energy_eV_per_atom": -0.21}, {"formula": "Sn", "share_of_atoms": 0.333}], "energy_above_that_mixture_meV_per_atom": 89}, "notes_on_the_results": {"notes": ["Another structure of this formula, one built by analogy with a form of PtSn₂, in space group Fm-3m, lies 78 meV per atom below the crystal. That structure has a formation energy of −0.129 eV per atom and 20.0 Å³ per atom, and is listed with 3 atoms in its primitive cell. On its own mesh of k-points, that structure's gap is zero in r²SCAN.", "No lower state came from starting with parallel or opposed spins."]}, "run_times": {"relaxation_and_ground_state": ["The learned potential PET-OMat, first guess at the structure, which DFT may not use (6 atoms): 10 s on 4 vCPUs (AMD EPYC).", "r²SCAN single point, 4 runs (6 atoms): from 20 s (280 k-points, light settings) to 22 s (320 k-points, light settings) on 4 vCPUs (Intel Xeon), summing to 84 s.", "r²SCAN single point, 8 runs (spin-polarised, light settings): from 6 s (6 atoms, 280 k-points) to 21 s (12 atoms, 140 k-points) on 16 vCPUs, summing to 1.7 min.", "r²SCAN relaxation, 2 runs (6 atoms, 9 steps): 24 s (320 k-points) and 32 s (700 k-points) on 16 vCPUs (Intel Xeon).", "r²SCAN single point with band energies (6 atoms, 384 k-points, bands at 914 k-points): 30 s on 16 vCPUs (Intel Xeon).", "r²SCAN single point with density of states (6 atoms, 144 k-points, 1,152-point k-mesh for the density of states): 15 s on 16 vCPUs (Intel Xeon).", "r²SCAN+SOC single point with density of states (6 atoms, 144 k-points, 1,152-point k-mesh for the density of states): 69 s on 16 vCPUs (Intel Xeon).", "Together these used 79 vCPU-minutes."]}}